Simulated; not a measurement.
{"material": "amorphous SiO₂/largely crystalline HfO₂ with an oxide layer of W, at 3.6×10¹⁴ cations/cm²", "family": "thinner and thicker dipole layers between amorphous silica and largely crystalline hafnia", "design": {"dopant": "W", "codopant": null, "share": 50, "cations": 4}, "added_cations_1e14_per_cm2": {"W": 3.63}, "method": "Learned potentials made this structure. NEP89 quenched the two films, and PET-MAD relaxed them, and then, with every mass set to 25 u, melted the middle of the stack at 5000 K, held it at 3200 K for 4.5 ps, cooled it to 1400 K in 9 ps and then to 100 K, and relaxed it. r²SCAN at 500 eV (PAW, Γ point, dipole correction) then relaxed it for up to 12 steps, towards 0.12 eV/Å. Atoms tagged 0 stayed where the potentials put them, and those tagged 2 moved as one body. The undoped stacks' and crystalline oxides' values were calculated beforehand in the DFT code, with the same PAW files. A threshold shift is the vacuum step of a blank, which is the same stack with a layer of HfO₂, less this stack's. The blank's layer has as many cations as this one. What HSE06 adds to the blank is taken from a blank with eight. No cell was tested for whether bonds still join the silica to the hafnia.", "check_against_measurements": "At this dose the method failed its check. With La, Al and Y, mean shifts from the blank were 0.165 V off, where predicting no shift gives 0.166, though the three came out in the measured order. From the stack with no layer, which wasn't the check's zero, they were 0.05 V off. The measured values were interpolated or scaled from other doses, and the other elements and quantities are unchecked at this one. No measured shift was compared for W.", "limits": "There is no silicon channel, gate metal or fixed charge, and the layer was put at the interface by hand. The potentials have no explicit long-range electrostatics. PET-MAD's energies favour large dipoles more than r²SCAN's do, so it probably exaggerates differences between layers. The slab's free faces can set its gap. The melt's height is fixed by an assumed volume for each oxide, which the added thickness mostly repeats.", "note": "This is one small glass. Its step scatters from glass to glass by 0.6 to 1.2 V, depending on the layer, so only the mean of many is a prediction. A state's shares are as the DFT code divides it among the atoms, and another division would give other shares.", "zero_of_the_shifts": "The blank only adds HfO₂ to HfO₂, which should shift nothing, yet its vacuum step lies 0.21 ± 0.05 V from that of the stack with no layer, for an unknown cause. So the zero of these shifts is unsure by about that much, and those from the blank were mostly more negative than the measured ones. This layer's mean shift is negative from the blank and positive from the stack with no layer, so the calculation doesn't show which way it moves a threshold.", "threshold_shift_of_all_cells_V": {"mean": -0.189, "standard_error": 0.075, "cells": 126, "mean_from_the_stack_with_no_layer": 0.023}, "r2SCAN": {"vacuum_step_hafnia_less_silica_eV": -1.023, "slab_gap_eV": 3.362, "highest_filled_state_shares": {"O": 0.94, "Si": 0.0, "Hf": 0.06, "W": 0.0}, "lowest_empty_state_shares": {"O": 0.4, "Si": 0.0, "Hf": 0.09, "W": 0.51}, "threshold_shift_V": -0.149, "largest_force_left_eV_per_angstrom": 0.057, "dopants": {"W": {"effective_coordination_number": 4.09, "oxygen_bond_angstrom": 1.801, "share_of_its_oxygens_on_Si": 0.24, "share_of_its_oxygens_on_Hf": 0.59}}, "Si_O_Si_bridges": 46, "oxygens_on_one_Si": 4, "O_O_bonds": 0}, "structure_from_the_learned_potentials": {"cell_angstrom": [10.5, 10.5, 29.0], "elements": "O Si O Si O O O Si O O Si Si O O Si Si O Si O Si O O O O O O Si O O Si Si O Si O O O O O O O O O Si O Si Si Si Si O O O O O O O O Si Si O O O O Si Si O O Si O O O O Si O O Hf O Hf O O O O O O O Hf Hf O Hf O O O O O O O O O O O Hf O Hf O O O Hf Hf O Hf O Hf O O O O Hf O O O O O Hf Hf Hf O Hf O Hf O O O O O Hf Hf O Hf Hf Hf O Hf O Hf O W O O O O O O W W O W O O O O O", "tags": "1001101011100111000101100011100111001000000110010111100010001011001111101211211111111112221221112222222121112221222121212221111122212112222111221111111111111111", "positions_angstrom": [[5.943, 1.464, 12.277], [8.084, 5.656, 6.755], [2.458, 1.23, 7.951], [1.307, 0.536, 12.487], [3.937, 5.727, 9.958], [4.621, 7.228, 5.66], [2.487, 3.271, 9.965], [8.967, 0.831, 7.339], [3.897, 7.368, 12.371], [5.619, 8.054, 10.474], [3.372, 4.396, 10.756], [7.81, 8.662, 6.956], [7.625, 8.585, 8.59], [8.28, 6.811, 10.688], [2.462, 6.652, 12.205], [6.525, 9.127, 9.66], [8.011, 5.58, 8.383], [2.859, 3.557, 5.922], [8.404, 7.239, 6.428], [8.05, 6.831, 12.298], [5.014, 1.647, 7.398], [8.857, 8.06, 12.951], [1.201, 1.884, 13.467], [6.356, 9.006, 6.324], [0.539, 3.223, 8.119], [4.599, 8.04, 8.123], [5.877, 2.744, 11.292], [9.346, 4.458, 10.577], [6.475, 6.912, 12.644], [5.016, 5.669, 6.074], [3.93, 6.607, 8.55], [7.148, 10.078, 10.81], [1.232, 7.395, 9.395], [2.5, 5.052, 11.954], [9.648, 1.973, 6.39], [4.716, 5.544, 7.652], [1.058, 0.624, 10.856], [10.43, 6.488, 9.107], [6.643, 5.344, 5.99], [5.637, 10.237, 8.913], [2.336, 6.854, 8.307], [2.965, 3.714, 7.533], [6.07, 1.26, 8.545], [7.093, 3.733, 11.588], [5.356, 7.933, 12.087], [10.417, 3.417, 6.601], [4.815, 8.59, 6.594], [9.286, 9.55, 12.492], [9.85, 0.458, 8.634], [9.557, 9.521, 10.884], [8.094, 0.049, 13.042], [2.7, 0.076, 13.163], [1.65, 7.298, 10.968], [3.967, 4.629, 5.327], [7.546, 1.38, 7.897], [0.984, 8.976, 9.199], [6.65, 0.022, 12.288], [3.644, 0.997, 6.809], [3.87, 9.921, 6.379], [9.304, 4.615, 6.37], [4.54, 3.587, 11.505], [1.226, 3.705, 5.618], [9.037, 5.808, 9.65], [8.598, 4.097, 12.005], [8.76, 9.914, 6.551], [3.258, 1.998, 5.562], [0.112, 10.183, 9.852], [5.612, 9.383, 12.789], [5.949, 2.276, 9.762], [9.046, 2.961, 13.097], [0.178, 10.023, 13.107], [2.073, 2.758, 8.486], [10.221, 2.876, 18.186], [3.249, 9.132, 21.851], [8.368, 3.932, 18.331], [7.209, 6.331, 15.603], [1.497, 8.018, 22.137], [1.343, 7.735, 19.943], [3.197, 10.462, 18.224], [6.766, 5.244, 18.166], [0.45, 10.297, 18.626], [9.405, 6.001, 17.671], [6.913, 2.602, 17.914], [8.615, 5.45, 12.889], [3.536, 1.428, 19.572], [3.081, 6.57, 19.489], [3.534, 2.627, 17.873], [10.248, 0.105, 23.24], [8.496, 4.202, 23.666], [4.995, 4.202, 23.673], [3.579, 6.617, 15.654], [8.499, 1.397, 23.615], [1.5, 9.456, 23.663], [5.002, 7.607, 20.048], [1.751, 6.834, 13.647], [4.085, 5.479, 18.252], [10.247, 9.132, 21.85], [8.496, 9.454, 23.665], [4.997, 6.645, 23.616], [3.249, 5.352, 23.242], [10.244, 1.355, 21.655], [3.249, 0.102, 23.242], [1.494, 6.646, 23.608], [8.384, 2.629, 20.008], [1.493, 1.398, 23.612], [10.008, 1.259, 19.52], [10.189, 6.474, 19.586], [8.375, 0.173, 19.402], [6.748, 0.103, 23.242], [3.25, 3.882, 21.851], [8.496, 2.767, 22.14], [8.58, 7.786, 19.937], [6.743, 3.883, 21.852], [3.249, 1.356, 21.66], [4.998, 9.453, 23.669], [1.672, 3.487, 17.923], [6.742, 6.606, 21.66], [6.203, 7.748, 17.844], [6.745, 9.134, 21.85], [1.656, 2.335, 19.832], [10.247, 6.605, 21.655], [8.496, 8.018, 22.139], [6.746, 5.351, 23.244], [1.712, 9.313, 17.598], [5.088, 2.555, 20.075], [5.328, 2.25, 16.609], [5.745, 0.426, 17.671], [4.926, 9.217, 18.484], [1.5, 4.204, 23.665], [3.249, 6.606, 21.658], [5.001, 1.396, 23.618], [8.613, 5.225, 19.909], [8.499, 6.644, 23.61], [6.925, 6.72, 19.517], [6.722, 1.223, 19.477], [10.248, 3.88, 21.85], [4.997, 8.015, 22.141], [1.499, 2.767, 22.138], [10.248, 5.352, 23.239], [1.402, 5.227, 19.103], [5.377, 5.885, 16.76], [1.603, 2.226, 16.118], [4.996, 2.765, 22.142], [6.746, 1.357, 21.658], [8.915, 6.715, 16.029], [1.694, 4.793, 16.255], [5.246, 4.113, 16.026], [4.015, 1.473, 15.173], [10.242, 6.128, 14.977], [1.154, 7.523, 16.668], [5.089, 10.427, 20.053], [8.525, 2.506, 14.892], [1.81, 6.378, 15.466], [9.507, 1.248, 15.469], [2.291, 1.119, 14.895], [1.871, 10.071, 15.737], [3.271, 8.034, 18.115], [8.68, 3.821, 16.093], [6.838, 1.959, 15.111], [9.058, 8.408, 16.169]]}, "structure_after_r2SCAN": {"cell_angstrom": [10.5, 10.5, 29.0], "elements": "O Si O Si O O O Si O O Si Si O O Si Si O Si O Si O O O O O O Si O O Si Si O Si O O O O O O O O O Si O Si Si Si Si O O O O O O O O Si Si O O O O Si Si O O Si O O O O Si O O Hf O Hf O O O O O O O Hf Hf O Hf O O O O O O O O O O O Hf O Hf O O O Hf Hf O Hf O Hf O O O O Hf O O O O O Hf Hf Hf O Hf O Hf O O O O O Hf Hf O Hf Hf Hf O Hf O Hf O W O O O O O O W W O W O O O O O", "tags": "1001101011100111000101100011100111001000000110010111100010001011001111101211211111111112221221112222222121112221222121212221111122212112222111221111111111111111", "positions_angstrom": [[5.98, 1.454, 12.27], [8.084, 5.656, 6.755], [2.458, 1.23, 7.951], [1.404, 0.514, 12.441], [3.954, 5.723, 9.95], [4.621, 7.228, 5.66], [2.504, 3.279, 9.962], [8.967, 0.831, 7.339], [3.987, 7.364, 12.301], [5.693, 8.055, 10.464], [3.402, 4.393, 10.761], [7.81, 8.662, 6.956], [7.625, 8.585, 8.59], [8.322, 6.813, 10.686], [2.543, 6.687, 12.138], [6.554, 9.155, 9.661], [8.011, 5.58, 8.383], [2.859, 3.557, 5.922], [8.404, 7.239, 6.428], [8.114, 6.801, 12.297], [5.014, 1.647, 7.398], [8.922, 8.037, 12.954], [1.397, 1.87, 13.396], [6.356, 9.006, 6.324], [0.539, 3.223, 8.119], [4.599, 8.04, 8.123], [5.918, 2.74, 11.296], [9.379, 4.447, 10.486], [6.54, 6.882, 12.624], [5.016, 5.669, 6.074], [3.93, 6.607, 8.55], [7.19, 10.119, 10.787], [1.231, 7.4, 9.376], [2.548, 5.074, 11.961], [9.648, 1.973, 6.39], [4.716, 5.544, 7.652], [1.086, 0.628, 10.819], [10.43, 6.488, 9.107], [6.643, 5.344, 5.99], [5.637, 10.237, 8.913], [2.336, 6.854, 8.307], [2.965, 3.714, 7.533], [6.07, 1.26, 8.545], [7.163, 3.696, 11.586], [5.446, 7.927, 12.071], [10.417, 3.417, 6.601], [4.815, 8.59, 6.594], [9.361, 9.537, 12.502], [9.85, 0.458, 8.634], [9.587, 9.508, 10.888], [8.168, 0.039, 13.024], [2.816, 0.005, 13.036], [1.703, 7.305, 10.92], [3.967, 4.629, 5.327], [7.546, 1.38, 7.897], [0.984, 8.976, 9.199], [6.718, 0.029, 12.284], [3.644, 0.997, 6.809], [3.87, 9.921, 6.379], [9.304, 4.615, 6.37], [4.582, 3.593, 11.504], [1.226, 3.705, 5.618], [9.044, 5.817, 9.63], [8.684, 4.074, 11.92], [8.76, 9.914, 6.551], [3.258, 1.998, 5.562], [0.122, 10.185, 9.847], [5.713, 9.363, 12.791], [5.953, 2.28, 9.758], [9.302, 2.929, 12.896], [0.26, 10.028, 13.087], [2.073, 2.758, 8.486], [10.605, 3.118, 17.926], [3.684, 9.345, 21.546], [8.698, 4.116, 18.034], [7.392, 6.562, 15.33], [1.931, 8.231, 21.832], [1.796, 7.995, 19.538], [3.592, 10.506, 18.111], [7.046, 5.383, 17.947], [0.925, 10.55, 18.473], [9.53, 6.333, 17.452], [7.259, 2.776, 17.607], [8.692, 5.405, 12.842], [3.954, 1.586, 19.288], [3.506, 6.718, 19.193], [3.919, 2.722, 17.571], [10.682, 0.318, 22.934], [8.931, 4.416, 23.36], [5.43, 4.415, 23.368], [3.766, 6.676, 15.442], [8.933, 1.61, 23.309], [1.934, 9.67, 23.358], [5.428, 7.757, 19.748], [1.838, 7.012, 13.546], [4.359, 5.476, 18.002], [10.681, 9.346, 21.545], [8.93, 9.668, 23.36], [5.431, 6.858, 23.311], [3.683, 5.565, 22.936], [10.679, 1.568, 21.35], [3.684, 0.315, 22.937], [1.928, 6.859, 23.303], [8.752, 2.839, 19.709], [1.928, 1.611, 23.307], [10.399, 1.492, 19.231], [10.579, 6.656, 19.274], [8.794, 0.385, 19.06], [7.182, 0.316, 22.937], [3.684, 4.096, 21.546], [8.93, 2.98, 21.834], [9.015, 7.997, 19.671], [7.178, 4.096, 21.547], [3.683, 1.569, 21.354], [5.432, 9.666, 23.364], [2.066, 3.653, 17.688], [7.176, 6.819, 21.355], [6.675, 7.923, 17.572], [7.179, 9.347, 21.544], [2.094, 2.571, 19.56], [10.681, 6.818, 21.35], [8.93, 8.231, 21.834], [7.18, 5.564, 22.938], [2.093, 9.33, 17.592], [5.497, 2.737, 19.77], [5.644, 2.384, 16.326], [6.091, 0.605, 17.388], [5.374, 9.372, 18.209], [1.934, 4.417, 23.36], [3.683, 6.819, 21.353], [5.435, 1.609, 23.313], [9.036, 5.408, 19.63], [8.933, 6.857, 23.304], [7.378, 6.907, 19.217], [7.131, 1.41, 19.182], [10.683, 4.094, 21.545], [5.432, 8.228, 21.836], [1.933, 2.98, 21.833], [10.682, 5.565, 22.934], [1.759, 5.435, 18.832], [5.65, 5.997, 16.524], [1.936, 2.252, 15.98], [5.431, 2.978, 21.837], [7.18, 1.57, 21.353], [9.067, 7.044, 15.806], [1.867, 4.864, 15.981], [5.572, 4.268, 15.74], [4.308, 1.488, 14.953], [10.412, 6.348, 14.862], [1.413, 7.575, 16.656], [5.565, 10.583, 19.785], [8.844, 2.585, 14.725], [1.991, 6.506, 15.333], [9.768, 1.323, 15.383], [2.571, 1.101, 14.778], [2.223, 10.076, 15.682], [3.8, 8.092, 17.759], [8.998, 3.967, 15.848], [7.141, 2.086, 14.85], [9.262, 8.739, 15.882]]}, "run_times": ["melt and quench of 2 cells with the learned potential PET-MAD, 64 runs (160 atoms): 2,167 to 4,503 s each on 4 vCPUs (AMD EPYC, Intel Xeon).", "r²SCAN relaxation, 128 runs (160 atoms): 120 to 863 s each on 16 vCPUs (AMD EPYC, Intel Xeon).", "HSE06 single point, 4 runs (160 atoms): 440 to 1,287 s each on 16 vCPUs (AMD EPYC, Intel Xeon)."]}